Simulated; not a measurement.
{"formula": "La5Fe3In2", "space_group": "I2_13", "property": "Bader charges", "method": {"name": "r²SCAN, with Bader's analysis of the density", "program": "our DFT code", "known_error": "In our tests on over 100 crystals, our DFT code's and VASP's mean charges of an element differed by 0.01 e in the median, and by about 0.3 e at most, in perchlorates, where our DFT code's match a calculation with all the electrons."}, "notes": ["Sites are numbered by element in the order of the structure's list, and are given only where an element's atoms differ by 0.05 e or more.", "A Bader charge is not an oxidation state: in a salt it's usually smaller, and in an alloy it also counts how the atoms share the space.", "Our own script averages the atoms' charges, and gives any maximum of the density on a bond between two like atoms of a non-metal or metalloid to those atoms.", "Electrons between the atoms, as in an electride, count as an atom's unless the density has a maximum there.", "The remaining notes are on the crystal's structure and ground state.", "r²SCAN puts the magnetic metals Cr, Fe and Co too low in energy beside many of their compounds, so one that has been made can seem unstable, most of all where that element is among its competing phases.", "r²SCAN can give a metal moments that are too large, or that the real one lacks, and can choose the wrong order."], "caution": "The crystal's structure or ground state is in some doubt; see the notes after the results.", "values": {"mean_charges_e": {"La": 0.97, "Fe": -1.02, "In": -0.89}, "charges_of_unlike_sites_e": {"La1": 0.81, "La2": 1.07}, "mean_basin_volumes_Å3": {"La": 27.1, "Fe": 24.1, "In": 30.3}}, "structure": {"cell": {"a": 10.239}, "sites": [["La", "8a", 0.1016, 0.1016, 0.1016], ["La", "12b", 0.437, 0, 0.25], ["Fe", "12b", 0.8706, 0, 0.25], ["In", "8a", 0.2946, 0.2946, 0.2946]], "relaxed_in": "r²SCAN", "starting_structure": "a guess, made by putting other elements into a known structure and scaling its cell"}, "ground_state": {"method": "r²SCAN", "program": "our DFT code", "energy_above_hull_meV_per_atom": 284, "magnetic_order": "antiferromagnetic"}, "notes_on_the_results": {"notes": ["The remaining notes are on the crystal's structure and ground state.", "A non-collinear magnetic order, of which none was calculated, is likely to be lower.", "In its magnetic order, a distortion strains the crystal by up to 1.0% and shifts atoms by up to 0.05 Å, which is averaged out in the structure that is given."]}, "run_times": {"this_property": ["Our DFT code, r²SCAN single point with Bader charges (40 atoms, 108 k-points, spin-polarised): 52 min on 16 vCPUs (AMD EPYC)."]}}